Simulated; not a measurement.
{"formula": "Fe3(PO4)2", "space_group": "P2_1/c", "property": "effective masses", "method": {"name": "r²SCAN+U without spin–orbit coupling or phonons, as the bare bands' conductivity masses, averaged over each edge's carriers at 300 K", "program": "The DFT code and BoltzTraP2 26.3.1"}, "notes": ["A carrier's mass is the harmonic mean over directions.", "The distance to the next band is the least at one k-point, among the states within 0.1 eV of the edge.", "The masses are averaged over magnetic domains.", "A density-of-states mass is that of one band with both spins which would hold as many carriers.", "The moments are held in their order, which a real crystal may have lost at 300 K. Another order, even of nearly the same energy, can halve or double a heavy mass.", "Values are capped at 50 mₑ. A heavier mass is only rough, and the interpolation's noise can make it far too light.", "These masses can depend strongly on the U, and with the same U two codes differed by a quarter in one of our tests. Real carriers in such a crystal may hop as small polarons, which are left out.", "Coordinates of k are in the reciprocal axes of the conventional cell.", "The remaining notes are on the crystal's structure and ground state.", "A real form can lie above another if it is made at high pressure or temperature. DFT can also misrank two forms, as r²SCAN puts rutile above anatase, and hcp Co above bcc.", "In our tests on oxides, the gap in r²SCAN with a U missed measured ones by 0.5 eV on average, and was about as often too wide as too narrow.", "r²SCAN+U can choose the wrong magnetic order, or give one to a crystal that really has none."], "caution": "Some of these results are doubtful; see the notes after them.", "structure": {"cell": {"a": 8.893, "b": 11.179, "c": 6.181, "beta": 99.75}, "sites": [["Fe", "4e", 0.0717, 0.1169, 0.1283], ["Fe", "4e", 0.2749, 0.0859, 0.6677], ["Fe", "4e", 0.3621, 0.6931, 0.6179], ["P", "4e", 0.0939, 0.6348, 0.891], ["P", "4e", 0.3966, 0.0877, 0.1946], ["O", "4e", 0.0561, 0.2057, 0.6079], ["O", "4e", 0.0746, 0.5617, 0.6746], ["O", "4e", 0.1317, 0.5607, 0.0982], ["O", "4e", 0.2254, 0.7235, 0.8739], ["O", "4e", 0.2747, 0.0878, 0.9832], ["O", "4e", 0.3023, 0.126, 0.3704], ["O", "4e", 0.4663, 0.5385, 0.7378], ["O", "4e", 0.479, 0.6791, 0.3257]], "relaxed_in": "r²SCAN+U (U = 2.5 eV on Fe)", "starting_structure": "a measured one from the Crystallography Open Database"}, "values": {"electron_mass_mₑ": 0.67, "electron_masses_by_direction_mₑ": {"at 4° from the normal to the bc plane": 0.62, "along b": 0.65, "at 4° from c": 0.77}, "electron_density_of_states_mass_mₑ": 0.48, "effective_density_of_conduction_states_at_300_K_per_cm3": 8.4e+18, "conduction_bottom_at": "Γ", "distance_to_the_next_conduction_band_of_its_spin_eV": 0.27, "distance_to_the_conduction_bottom_of_the_other_spin_eV": 0.04, "hole_mass_mₑ": "over 50", "hole_masses_by_direction_mₑ": {"at 9° from the normal to the bc plane": "over 50", "along b": "over 50", "at 9° from c": "over 50"}, "hole_density_of_states_mass_mₑ": 17, "effective_density_of_valence_states_at_300_K_per_cm3": 1.8e+21, "valence_top_at": "zone-boundary point k = (0.5, 0, 0)", "distance_to_the_next_valence_band_of_its_spin_eV": 0.0, "distance_to_the_valence_top_of_the_other_spin_eV": 0.06}, "ground_state": {"method": "r²SCAN+U", "program": "dft", "energy_above_hull_meV_per_atom": 15, "magnetic_order": "ferrimagnetic"}, "notes_on_the_results": {"notes": ["Holes, whose edge lies at the zone-boundary point k = (0.5, 0, 0): 52 mₑ at 9° from the normal to the bc plane, 120 along b and 310 at 9° from c, with a harmonic mean of 99. Their density-of-states mass, that of one band with both spins which would hold as many carriers as all their valleys do, is 17.5 mₑ. At the edge's own wavevector, the next band of its spin lies 0.05 eV lower. Among the states within 0.1 eV of the edge, that vertical distance falls to zero. The other spin's edge lies about 0.06 eV lower.", "HSE06 puts the valence top at zone-boundary point k = (0, 0.5, 0.5), so the holes' masses may differ from these.", "The interpolation failed our checks on a uniform k-mesh of 108 points, so these masses are from one of 240, with any finer points near the band edges.", "The remaining notes are on the crystal's structure and ground state.", "The crystal lies 15 meV per atom above another structure of this formula, a measured one (COD 9017503) in space group P2_1/c too but with its atoms arranged differently.", "Its opposed Fe moments are equal, as in an antiferromagnet, and it counts as ferrimagnetic only because no symmetry relates their sites."], "on_the_method": {"known_error": "We have no test on magnets or on bands as narrow as its holes', whose masses depend strongly on the functional and the U, and whose real carriers often hop as small polarons."}}, "run_times": {"this_property": ["r²SCAN+U single point with band energies, 18 runs (52 atoms, 72 k-points, spin-polarised): from 2.2 min (bands at 55 k-points) to 5.1 min (bands at 160 k-points) on 16 vCPUs (AMD EPYC), summing to 76 min.", "BoltzTraP2, band interpolation and Boltzmann transport, 2 runs (52 atoms, 22 bands): 9 s (499 irreducible k-points) and 32 s (1,495 irreducible k-points) on 4 vCPUs (AMD EPYC).", "Together these used 20 vCPU-hours."]}}